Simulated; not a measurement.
{"formula": "BaNbV2O8", "space_group": "P-3m1", "property": "magnetic ground state among collinear orders", "method": {"name": "r²SCAN+U (U = 1 eV on V)", "program": "dft", "known_error": "On oxides and halides with a U in our tests, it told rightly whether a magnet has a net moment or is an antiferromagnet in 158 of 184, missed measured ordered moments by 0.3 μB on average, and gave an order to 10 of 11 that really have none. Its competing phases and elements may have used any of our builds. Put on one zero, their energies agreed within 0.13 meV per atom in nine of ten, but about one magnetic run in fifty ended in another state."}, "notes": ["The moments are spins alone, and a site's is that within a sphere whose radius is about 0.4 of its atom's shortest bond.", "The polarisation is averaged over about 0.1 eV."], "caution": "Some of these results are doubtful; see the notes after them.", "values": {"magnetic_order": "ferromagnetic", "kind_of_order_is_decided_in_this_method": false, "net_moment_μB_per_formula_unit": 1.0, "magnetisation_T": 0.06, "site_moments_μB": {"Nb": 0.21, "V": 0.26}, "spin_polarisation_at_fermi_level_percent": 100, "whole_band_gap_of_the_insulating_spin_eV": 3.44, "list_of_orders": [{"order": "spins opposed in none of the Nb–V pairs at 3.69 Å and all of the V–V pairs at 4.85 Å", "energy_meV_per_magnetic_atom": -0.1}, {"order": "parallel spins", "energy_meV_per_magnetic_atom": 0}, {"order": "spins opposed in 1/3 of the Nb–V pairs at 3.69 Å and 1/3 of the V–V pairs at 4.85 Å (0.1 μB on Nb)", "energy_meV_per_magnetic_atom": 19.1}]}, "structure": {"cell": {"a": 5.579, "c": 7.213}, "sites": [["Ba", "1a", 0, 0, 0], ["Nb", "1b", 0, 0, 0.5], ["V", "2d", "1/3", "2/3", 0.2515], ["O", "2d", "1/3", "2/3", 0.0228], ["O", "6i", 0.1621, 0.8379, 0.3308]], "relaxed_in": "r²SCAN+U (U = 1 eV on V)", "starting_structure": "a calculated one from the Alexandria database"}, "ground_state": {"method": "r²SCAN+U", "program": "dft", "energy_above_hull_meV_per_atom": 64}, "notes_on_the_results": {"notes": ["By their coarse meshes of k-points, the list's energies can be several meV off.", "The magnetic order is undecided, since the lowest states are too close to rank with confidence. One of them has opposed spins and no net moment, and the values are for another. The pairs that O bridges at over 140° are Nb–O–V at 3.69 Å (161°).", "No state is clearly lower than this one, of those found from 11 collinear starts. The list's distances and energies, per Nb or V atom, are from rougher runs with fewer k-points, on the structure relaxed from parallel spins. With the full k-points, and relaxed only where that promised a gain, the best other state lies 0.1 meV per Nb or V atom lower. That is so slight that parallel spins are shown by convention. The list leaves out further states, from +19.3 up.", "The Nb and V ions lie on a symmetry axis and, by a rough count from the net moment, may have their d level partly filled, and no run started from a Jahn–Teller distortion that alternates from ion to ion. So r²SCAN+U could have missed a gap that needs such a distortion, or an order of the orbitals or charges.", "The electrons with a U may settle in several states, and this is the lowest that a search found in this cell.", "The ground state's Fermi level lies about 0.6 eV above a gap of about 2.5 eV, with 1 electron between them for every 12 atoms. It is a half-metal, with its gap in the minority spin.", "The crystal comes out as a metal with its U, which suits insulators: a U favours moments, and an order of charges or orbitals that would open a gap can be missed."]}}